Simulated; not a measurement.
{"formula": "SnTe", "space_group": "Fm-3m", "property": "the optical frequencies, with the atoms that move in each", "method": {"name": "lattice dynamics at Γ, starting from the crystal as relaxed in BEEF-vdW", "program": "VASP 6.6.1", "run_in": "BEEF-vdW", "as_run": ["VASP calculated the vibrations at Γ from displacements in BEEF-vdW, for the relaxed crystal."], "by_quantity": ["highest phonon at Γ without LO–TO splitting: BEEF-vdW; negative for an imaginary frequency, so the structure is unstable in this method"], "in_general": "The harmonic frequencies at the zone centre of the primitive cell are calculated in the ground state's own method and magnetic order, for a metal or an insulator. They leave out the longitudinal shift, anharmonicity and the rest of the zone, so they can't show that a crystal is stable. Against 15 or more crystals' measurements, r²SCAN's and HSE06's highest frequency was typically 2 or 3% off, more if soft. Our DFT code gives the force constants, or VASP the forces on displaced atoms, from which our own scripts take them. The scripts impose the crystal's symmetry and the acoustic sum rule, and find the modes."}, "notes": ["VASP calculated the vibrations at Γ from displacements in BEEF-vdW, for the relaxed crystal."], "caution": "Some of these results are doubtful; see the notes after them.", "structure": {"cell": {"a": 6.484}, "sites": [["Sn", "4a", 0, 0, 0], ["Te", "4b", 0.5, 0.5, 0.5]], "relaxed_in": "BEEF-vdW", "starting_structure": "a measured one from the Crystallography Open Database"}, "values": {"lowest_optical_vibration_at_Γ_in_cm⁻¹": -58, "highest_vibration_at_Γ_without_the_longitudinal_shift_in_cm⁻¹": -58}, "notes_on_the_results": {"notes": ["Optical vibrations at Γ in cm⁻¹: 58i (×3). Its kinetic energy is 52% Sn and 48% Te. In a polar crystal these are the transverse frequencies.", "An imaginary frequency means that in BEEF-vdW the crystal would distort along that vibration. Moving the atoms along the vibration at 58i cm⁻¹ would lower the space group to I4mm, R3m or Imm2, or further, depending on how its components are combined.", "With an imaginary vibration, no element's frequency in step with its copies is given, nor the root mean square of all."], "on_the_method": {"caveats": ["An imaginary frequency means that in BEEF-vdW the crystal would distort along that vibration."]}}, "run_times": {"this_calculation": ["VASP, BEEF-vdW forces in one displaced cell for Γ phonons, 2 runs (2 atoms, 8×8×8 k-mesh): 34 to 64 s each on 16 vCPUs (AMD EPYC)."]}}